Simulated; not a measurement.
{"series": "Core levels of the products of the adsorption of the compounds MMe3 on bare Pd(111)", "what_changes": "the central atom M", "about": "These values are gathered from the members' own records, and the series may have further members that aren't given here. A pair of members is compared in the methods that have both. The methods disagree on it if two put it in opposite orders, each by more than any stated margin, and it's otherwise too close to tell if one is within that margin. Signs are counted likewise. A percentage is null where the mean size is within the margin. Agreement between methods doesn't show that they're right.", "quantities": [{"quantity": "shift of the named atom's line from the free molecule's, in eV", "methods_and_checks": ["Plane-wave PAW DFT in VASP 6.6.1, as the difference of total energies with and without a core hole, corrected on a surface for the hole's periodic images. Each functional takes the same structure, which r²SCAN+rVV10 in our DFT code relaxed, mostly from a learned potential's proposal. Each element's binding energies are tied to one measured line, so the functionals' agreement on their size shows little, and it's their changes between members that test them. The runs have a frozen core, and on our test molecules r²SCAN's 2p shifts of Al, Si, P and S were on average 6 to 7% larger than all-electron PySCF's, by up to 0.6 eV, and some metals' were off by as large a share or more. A small shift whose initial- and final-state parts nearly cancel can be off by a larger one. A member with unlike atoms of an element gives the sort that its note names. Unless the quantity names an element, that atom can be of another element from one member to the next, as the one that binds comes first. Outside metals each face has its own zero, its vacuum level, so a change of binding energy between faces includes that of their potentials, and spectra wouldn't show it as it stands. Members can differ in their site and coverage, and their own records have the known errors."], "members": [{"member": "GaMe3", "note": "2p3/2 of Ga in CH3Ga, bonded to C, and to 3 Pd of the surface; counted from free GaMe3's Ga bonded to 3 C; its sort is unchecked against measurements", "r²SCAN": -1.68, "RPBE": -1.7, "PBEsol": -1.48}, {"member": "InMe3", "note": "3d5/2 of In in CH3In, bonded to C, and to 3 Pd of the surface; counted from free InMe3's In bonded to 3 C; its sort is unchecked against measurements", "r²SCAN": -1.41, "RPBE": -1.47, "PBEsol": -1.28}], "agreement": {"margin": 0.1, "all methods": {"on_each_member's_sign": {"agree": 2, "disagree": 0}, "on_each_pair's_order": {"agree": 1, "disagree": 0}}, "RPBE against r²SCAN": {"on_each_member's_sign": {"agree": 2, "disagree": 0}, "on_each_pair's_order": {"agree": 1, "disagree": 0}, "mean_difference": -0.04, "mean_absolute_difference_as_percent_of_the_mean_size": 2.6, "mean_absolute_difference_in_changes_between_members_as_percent_of_their_mean_size": 14.8}, "PBEsol against r²SCAN": {"on_each_member's_sign": {"agree": 2, "disagree": 0}, "on_each_pair's_order": {"agree": 1, "disagree": 0}, "mean_difference": 0.165, "mean_absolute_difference_as_percent_of_the_mean_size": 10.7, "mean_absolute_difference_in_changes_between_members_as_percent_of_their_mean_size": 25.9}}}, {"quantity": "C 1s binding energy from the Fermi level, in eV", "methods_and_checks": ["Plane-wave PAW DFT in VASP 6.6.1, as the difference of total energies with and without a core hole, corrected on a surface for the hole's periodic images. Each functional takes the same structure, which r²SCAN+rVV10 in our DFT code relaxed, mostly from a learned potential's proposal. Each element's binding energies are tied to one measured line, so the functionals' agreement on their size shows little, and it's their changes between members that test them. The runs have a frozen core, and on our test molecules r²SCAN's 2p shifts of Al, Si, P and S were on average 6 to 7% larger than all-electron PySCF's, by up to 0.6 eV, and some metals' were off by as large a share or more. A small shift whose initial- and final-state parts nearly cancel can be off by a larger one. A member with unlike atoms of an element gives the sort that its note names. Unless the quantity names an element, that atom can be of another element from one member to the next, as the one that binds comes first. Outside metals each face has its own zero, its vacuum level, so a change of binding energy between faces includes that of their potentials, and spectra wouldn't show it as it stands. Members can differ in their site and coverage, and their own records have the known errors."], "members": [{"member": "GaMe3", "note": "1s of C in CH3, bonded to 3 H, and to Pd of the surface; its sort is unchecked against measurements", "r²SCAN": 282.86, "RPBE": 282.93, "PBEsol": 282.92}, {"member": "InMe3", "note": "1s of C in CH3, bonded to 3 H, and to Pd of the surface; its sort is unchecked against measurements", "r²SCAN": 282.89, "RPBE": 282.96, "PBEsol": 282.96}], "agreement": {"margin": 0.1, "all methods": {"on_each_member's_sign": {"agree": 2, "disagree": 0}, "on_each_pair's_order": {"agree": 0, "disagree": 0, "too_close_to_tell": 1}}, "RPBE against r²SCAN": {"on_each_member's_sign": {"agree": 2, "disagree": 0}, "on_each_pair's_order": {"agree": 0, "disagree": 0, "too_close_to_tell": 1}, "mean_difference": 0.07, "mean_absolute_difference_as_percent_of_the_mean_size": 0.0, "mean_absolute_difference_in_changes_between_members_as_percent_of_their_mean_size": null}, "PBEsol against r²SCAN": {"on_each_member's_sign": {"agree": 2, "disagree": 0}, "on_each_pair's_order": {"agree": 0, "disagree": 0, "too_close_to_tell": 1}, "mean_difference": 0.065, "mean_absolute_difference_as_percent_of_the_mean_size": 0.0, "mean_absolute_difference_in_changes_between_members_as_percent_of_their_mean_size": null}}}, {"quantity": "shift from the substrate's own line, of a surface atom that the species has changed, in eV", "methods_and_checks": ["Plane-wave PAW DFT in VASP 6.6.1, as the difference of total energies with and without a core hole, corrected on a surface for the hole's periodic images. Each functional takes the same structure, which r²SCAN+rVV10 in our DFT code relaxed, mostly from a learned potential's proposal. Each element's binding energies are tied to one measured line, so the functionals' agreement on their size shows little, and it's their changes between members that test them. The runs have a frozen core, and on our test molecules r²SCAN's 2p shifts of Al, Si, P and S were on average 6 to 7% larger than all-electron PySCF's, by up to 0.6 eV, and some metals' were off by as large a share or more. A small shift whose initial- and final-state parts nearly cancel can be off by a larger one. A member with unlike atoms of an element gives the sort that its note names. Unless the quantity names an element, that atom can be of another element from one member to the next, as the one that binds comes first. Outside metals each face has its own zero, its vacuum level, so a change of binding energy between faces includes that of their potentials, and spectra wouldn't show it as it stands. Members can differ in their site and coverage, and their own records have the known errors."], "members": [{"member": "GaMe3", "note": "3d5/2 of surface Pd bonded to 9 Pd, and to C of the species; its sort is unchecked against measurements", "r²SCAN": 0.81, "RPBE": 0.71, "PBEsol": 0.66}, {"member": "InMe3", "note": "3d5/2 of surface Pd bonded to 9 Pd, and to C of the species; its sort is unchecked against measurements", "r²SCAN": 0.81, "RPBE": 0.71, "PBEsol": 0.65}], "agreement": {"margin": 0.1, "all methods": {"on_each_member's_sign": {"agree": 2, "disagree": 0}, "on_each_pair's_order": {"agree": 0, "disagree": 0, "too_close_to_tell": 1}}, "RPBE against r²SCAN": {"on_each_member's_sign": {"agree": 2, "disagree": 0}, "on_each_pair's_order": {"agree": 0, "disagree": 0, "too_close_to_tell": 1}, "mean_difference": -0.1, "mean_absolute_difference_as_percent_of_the_mean_size": 12.3, "mean_absolute_difference_in_changes_between_members_as_percent_of_their_mean_size": null}, "PBEsol against r²SCAN": {"on_each_member's_sign": {"agree": 2, "disagree": 0}, "on_each_pair's_order": {"agree": 0, "disagree": 0, "too_close_to_tell": 1}, "mean_difference": -0.155, "mean_absolute_difference_as_percent_of_the_mean_size": 19.1, "mean_absolute_difference_in_changes_between_members_as_percent_of_their_mean_size": null}}}]}